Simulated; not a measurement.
{"formula": "Sc3RuZn2", "space_group": "P4/mmm", "property": "optical response and colour of a metal", "method": {"name": "r²SCAN", "program": "dft", "known_error": "In our tests on 21 metals, its reflectance near 633 nm missed the measured one by 4 percentage points in the median, but by 19 to 28 in copper, TiN and AuAl₂, and in an earlier test by 38 in VN."}, "notes": ["The spectrum is that of independent particles, without local fields or spin–orbit coupling. The free electrons' damping isn't calculated, but taken as 0.1 eV. The transitions between bands are smeared by 0.1 eV, and their lifetimes, which would smooth peaks and dips, are left out.", "A reflectance is a flat surface's at normal incidence, and the colour is that of its mirror reflection in daylight. They and ε are means over polarisations. The film is free-standing and has that mean ε, and the sunlight is AM1.5G. The sphere is far smaller than the wavelength, and a value for a range is a mean over photon energy.", "The lowest plasmon is taken as the first energy at which ε₁ rises through zero with an ε₂ under 2, or under 5 if that zero is sharp. The strongest peak of energy loss can lie far higher. Over 8 eV ε₁ often grazes zero, so the plasmon can be many eV wide, and another zero could have counted. Its energy hasn't been tested against measurement."], "structure": {"cell": {"a": 3.282, "c": 9.913}, "sites": [["Sc", "1a", 0, 0, 0], ["Sc", "2g", 0, 0, 0.3475], ["Ru", "1d", 0.5, 0.5, 0.5], ["Zn", "2h", 0.5, 0.5, 0.173]], "relaxed_in": "r²SCAN", "starting_structure": "a calculated one from the Alexandria database"}, "values": {"unscreened_plasma_energy_of_free_electrons_eV": 5.15, "least_unscreened_plasma_energy_over_polarisations_eV": 5.07, "polarisation_of_plasmon_and_onset": "none, as they are those of the mean ε", "lowest_plasmon_eV": 13.25, "interband_onset_eV": null, "reflectance_percent": {"450 nm": 45, "550 nm": 48, "633 nm": 49, "650 nm": 49}, "permittivity_at_633_nm": {"ε1": 3.3, "ε2": 18}, "interband_ε2": {"0.5 eV": 8.7, "0.75 eV": 5.1, "1 eV": 7.5, "1.25 eV": 15, "1.5 eV": 14, "2 eV": 17, "3 eV": 13, "5 eV": 9.4}, "colour_CIELAB": {"L*": 75, "a*": 1, "b*": 2, "C*": 2}, "sunlight_absorbed_by_an_opaque_piece_percent": 47, "daylight_through_a_10_nm_film_percent": 28, "width_of_hyperbolic_range_eV": 0.0, "absorption_of_a_small_sphere_in_water_um2_per_um3": {"400 to 700 nm": 16, "700 to 1350 nm": 8.2}, "mean_interband_ε2_from_800_to_2500_nm": 10}, "ground_state": {"method": "r²SCAN", "program": "dft", "energy_above_hull_meV_per_atom": 0, "magnetic_order": "none"}, "notes_on_the_results": {"notes": ["The free electrons' plasma energy is 5.15 eV (5.1 across c and 5.3 along c). The mean ε₁ first rises through zero at 1.12 eV, but with an ε₂ of 13 that is too damped to count as a plasmon. The lowest zero that is sharp, or has little loss, is the plasmon at 13.25 eV.", "Up to 8 eV, the mean ε₂ of the transitions between bands has local peaks of 18 at 1.9 eV and 17 at 4.1 eV. It is already over 1 at 0.3 eV, the lowest energy that is looked at, so no onset is given. A clear window, in which it stays under 1 just above the plasmon, is looked for only where the plasmon lies under 5 eV.", "Between 0.5 and 5 eV, a small sphere of it in water absorbs with its most prominent peak at 3.28 eV, where its cross-section for each volume is 29 μm² per μm³ and ε is 0.44 + 10i for the polarisation that absorbs most. By 5 eV that cross-section has risen further, to 57. The sphere's plasmon needs ε₁ near −3.5 and a small ε₂.", "From 1.00 eV to 1.40 eV, ε₁ is negative for one polarisation and positive for another, and that is the widest of several such stretches. But to count as hyperbolic it has to be larger in size than ε₂ in both, and no such range is 0.05 eV wide. Within that stretch it comes nearest at 1.16 eV, where ε is 7.6 + 17i across c and −11 + 8.0i along c."]}, "run_times": {"this_property": ["r²SCAN single point with independent-particle optics (6 atoms, 588 k-points, 147-point k-mesh for the optics, 90 bands, k·p interpolation between the k-points): 49 s on 4 vCPUs (AMD EPYC)."]}}